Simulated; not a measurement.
{"formula": "BiScUO6", "space_group": "P-31c", "property": "core-level binding energy in X-ray photoemission", "of": {"line": "O 1s"}, "method": {"name": "HSE06 without the valence electrons' spin–orbit coupling, with a core electron taken out of one atom in a supercell of 54 atoms, and the valence electrons relaxed (ΔSCF)", "program": "dft", "known_error": "In our tests without moments, this calculation in HSE06 missed 25 measured lines of B to Ti by 0.45 eV on average, mostly on the low side."}, "notes": ["The hole leaves the supercell charged. The DFT code adds 0.40 eV for its periodic images, with the electrons' permittivity of 5.1 to 5.7 that it gives in r²SCAN.", "Counted from the valence band's top, an energy tells as much of that top as of the atom's charge, and a spectrum that is counted from the Fermi level would lie higher.", "The energies are the calculation's own, with no measured line to set their scale. In the supercell, the DFT code's search for a lower state of the electrons was off. Satellites, vibrations and surfaces are left out.", "The remaining notes are on the crystal's structure and ground state.", "Where empty 5f levels set the gap, that in r²SCAN can be far narrower than a hybrid functional's, and we haven't tested it against measurement.", "With spin–orbit coupling a gap in r²SCAN is usually too narrow, so it needn't be nearer the real one than the gap without."], "values": {"binding_energy_from_the_valence_band_top_eV": 527.03, "counted_from": "the valence band's top"}, "structure": {"cell": {"a": 5.587, "c": 9.634}, "sites": [["Bi", "2b", 0, 0, 0], ["Sc", "2c", "1/3", "2/3", 0.25], ["U", "2d", "2/3", "1/3", 0.25], ["O", "12i", 0.0039, 0.3583, 0.6384]], "relaxed_in": "r²SCAN", "starting_structure": "a calculated one from the Alexandria database"}, "ground_state": {"method": "r²SCAN", "program": "dft", "energy_above_hull_meV_per_atom": 57, "magnetic_order": "none"}, "notes_on_the_results": {"notes": ["The same calculation in plain r²SCAN gives 528.18 eV. Part of that difference is the core's own, and alike in all of the element's crystals."]}, "run_times": {"this_property": ["HSE06 single point (18 atoms, 48 k-points): 65 s on 16 vCPUs (Intel Xeon).", "r²SCAN DFPT permittivity and Born charges with their ground state (18 atoms, 75 k-points, 144-point k-mesh for the field's response in a reduced basis): 3.8 min on 16 vCPUs (Intel Xeon).", "pydefect, image-charge correction: 1 s on 4 vCPUs (AMD EPYC).", "HSE06 ΔSCF core-level binding energy from a ground state and a spin-polarised core-hole run (54 atoms, 16 k-points): 44 min on 32 vCPUs (Intel Xeon).", "r²SCAN single point (18 atoms, 48 k-points): 12 s on 4 vCPUs (Intel Xeon).", "r²SCAN ΔSCF core-level binding energy from a ground state and a spin-polarised core-hole run (54 atoms, 16 k-points): 3.4 min on 16 vCPUs (Intel Xeon).", "Together these used 26 vCPU-hours."]}}